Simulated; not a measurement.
{"formula": "Li3Y3ZrSe8", "space_group": "R-3m", "property": "spin–orbit splittings at the band edges", "method": {"name": "r²SCAN with spin–orbit coupling", "program": "dft", "known_error": "In our tests on 11 semiconductors with no atom heavier than tellurium, r²SCAN's split-off energies were typically 5% under the measured ones (in Carrier and Wei, arXiv:cond-mat/0403409), while its gaps are usually too narrow, and its spin splittings have had only one test against measurement (Sakano et al., arXiv:1205.3005)."}, "notes": ["The bands, and so the gap, were made self-consistent with spin–orbit coupling, with no atom moved.", "The crystal has an inversion, which with time reversal keeps every level twofold, so no band's spins are split.", "The remaining notes are on the crystal's structure and ground state.", "The gap in r²SCAN is typically 20 to 30% too narrow, by our tests."], "structure": {"cell": {"a": 8.056, "c": 19.443}, "sites": [["Li", "9d", 0.5, 0, 0.5], ["Y", "9e", 0.5, 0, 0], ["Zr", "3a", 0, 0, 0], ["Se", "6c", 0, 0, 0.249], ["Se", "18h", 0.1589, 0.8411, 0.0811]], "relaxed_in": "r²SCAN", "starting_structure": "a calculated one from the Alexandria database"}, "values": {"r²SCAN_gap_without_the_coupling_eV": 1.56, "r²SCAN_gap_with_the_coupling_eV": 1.45, "valence_top_at": "Γ", "conduction_bottom_at": "Γ", "valence_spin_splitting_meV": 0, "valence_spin_splitting_coefficient_α_eV_Å": 0, "conduction_spin_splitting_meV": 0, "conduction_spin_splitting_coefficient_α_eV_Å": 0}, "ground_state": {"method": "r²SCAN", "program": "dft", "energy_above_hull_meV_per_atom": 4, "magnetic_order": "none"}, "notes_on_the_results": {"notes": ["Without the coupling, the conduction edge at Γ has three levels within 100 meV. With it, the second pair of levels there lies 91 meV higher than the first, and the third 115 meV higher. The closest fit to one threefold level has a split-off energy of 33 meV. That doesn't count as a value, since unrelated levels can fit so small an energy by chance.", "Without the coupling, the valence edge isn't a threefold level that lies clear of the other bands, so it gets no split-off energy."]}, "run_times": {"this_property": ["r²SCAN+SOC single point with band energies (15 atoms, 3×3×3 k-mesh, with a search for the band edges over many further k-points): 26 s on 16 vCPUs (Intel Xeon)."]}}